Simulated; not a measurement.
{"formula": "Mg5Rh2", "space_group": "P6_3/mmc", "property": "surface energy and work function", "of": {"face": "(1 0 -1 0)", "termination": "half a plane of Mg, with Mg at 0.60 Å beneath it as cut"}, "method": {"name": "r²SCAN on a slab", "program": "dft", "known_error": "In our r²SCAN tests, work functions were 0.2 eV too low on average and up to 0.7 (37 faces of 16 crystals), and five elements' mean surface energies within 21% of measurement; compounds' are untested."}, "notes": ["The surface stress is rough: in our test on one face of a metal, it went from 0.8 to 1.9 N/m with the mesh and the thickness.", "The cut leaves half of one plane on each side, and a face that ends in a whole plane can have very different values.", "The cut breaks 26.4 Mg–Mg (2.88 to 3.10 Å), 23.4 Mg–Rh (2.69 to 3.07 Å) and 5.9 Rh–Rh (3.13 Å) bonds per nm², for the two new faces together.", "The slab is bare and stoichiometric. A learned potential (PET-OMat) chose its cut and starting positions, from which r²SCAN relaxed it. A reconstruction may have been missed, and no other thickness was tried."], "values": {"surface_energy_J_per_m2": 1.11, "work_function_eV": 3.65, "tensile_surface_stress_averaged_over_directions_N_per_m": 1.6, "outer_atoms_move_out_from_slab_middle_A": {"Mg": 0.07}}, "structure": {"cell": {"a": 8.567, "c": 7.968}, "sites": [["Mg", "2a", 0, 0, 0], ["Mg", "6h", 0.5405, 0.081, 0.25], ["Mg", "12k", 0.1911, 0.3822, 0.0643], ["Rh", "2c", "1/3", "2/3", 0.25], ["Rh", "6h", 0.8782, 0.7564, 0.25]], "relaxed_in": "r²SCAN", "starting_structure": "a measured one from the Crystallography Open Database", "slab": {"atoms": 112, "thickness_A": 14.8, "surface_cell": {"a": 7.97, "b": 17.13, "gamma": 90.0}}}, "ground_state": {"method": "r²SCAN", "program": "dft", "energy_above_hull_meV_per_atom": 10, "magnetic_order": "none"}, "notes_on_the_results": {"notes": ["Another cut of this face gives 1.12 J/m², as the mean of its two sides."]}, "run_times": {"this_property": ["The learned potential PET-OMat, first guess at the structure, which DFT may not use (28 atoms): 10 s on 4 vCPUs (AMD EPYC).", "The learned potential PET-OMat, screening and relaxations of candidate slabs, 4 runs: from 2.6 min (at most 112 atoms, 1 face) to 6.1 min (at most 112 atoms, 10 faces) on 16 vCPUs (AMD EPYC), summing to 15 min.", "r²SCAN relaxation in a fixed cell, 6 runs (cell with vacuum): from 47 s (56 atoms, 25 k-points, 5 steps) to 2.9 min (112 atoms, 12 k-points, 4 steps) on 16 vCPUs (AMD EPYC), summing to 10 min.", "r²SCAN single point, 12 runs: from 22 s (28 atoms, 441 k-points) to 3.5 min (56 atoms, 240 k-points) on 16 vCPUs (AMD EPYC), summing to 23 min.", "Together these used 13 vCPU-hours.", "These runs were for 6 cuts of its faces together."]}}